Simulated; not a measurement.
{"formula": "KCN", "space_group": "Pmmn", "property": "relaxed structure and ground state", "method": {"name": "PBEsol", "program": "dft", "in_general": "The crystal is relaxed with density functional theory in a plane-wave PAW code, using PBEsol, a GGA functional, with spin. DFT starts from a learned potential's guess (PET-MAD or PET-OMat) where that lies near the starting structure, and from the starting structure too where the guess goes far. A few collinear magnetic orders are tried wherever a moment survives, and the relaxation keeps the starting symmetry unless such an order lowers it. All this is at 0 K, for perfectly ordered crystals, without zero-point energy, spin–orbit coupling, a Hubbard U or long-range dispersion forces.", "caveats": ["At room temperature it is cubic, with its CN ions oriented at random. This is the ordered orthorhombic form that it takes when cold."]}, "structure": {"origin_choice": 2, "cell": {"a": 4.156, "b": 6.073, "c": 5.271}, "sites": [["K", "2a", 0.25, 0.25, 0.2275], ["C", "2b", 0.25, 0.75, 0.3601], ["N", "2b", 0.25, 0.75, 0.1371]], "relaxed_in": "PBEsol", "starting_structure": "a calculated one from the Materials Cloud three-dimensional crystals database, as copied in the data set Massive Atomic Diversity", "before_relaxation": {"space_group": "Pmmn", "origin_choice": 2, "cell": {"a": 4.145, "b": 6.061, "c": 5.267}, "sites": [["K", "2a", 0.25, 0.25, 0.2275], ["C", "2b", 0.25, 0.75, 0.3602], ["N", "2b", 0.25, 0.75, 0.1366]]}}, "values": {"volume_Å3_per_atom": 22.17, "density_g_per_cm3": 1.63, "formation_energy_eV_per_atom": -0.217, "band_gap_eV": 5.03, "least_direct_gap_eV": 5.3, "magnetic_order": "none"}, "notes_on_the_results": {"notes": ["Relaxed KCN: space group Pmmn, 6 atoms in the primitive cell, 22.17 Å³ per atom, 1.63 g/cm³", "Neighbours: K has 4 N (2 at 2.83 and 2 at 3.07 Å) and 4 C (2 at 3.01 and 2 at 3.12 Å) [2 more C at 3.73 Å]. C has 1 N at 1.18 Å and 4 K (2 at 3.01 and 2 at 3.12 Å). N has 1 C at 1.18 Å and 4 K (2 at 2.83 and 2 at 3.07 Å).", "Formation energy: −0.217 eV per atom, from bcc K (space group Im-3m), graphite (space group P6_3/mmc) and N₂ molecules.", "Magnetism: no moments survive from a start with parallel spins.", "Band gap (PBEsol): 5.03 eV, indirect, from the zone-boundary point k = (0, 0, 0.5) to Γ. The least direct gap is 5.30 eV, at a point near k = (0, 0, 0.27). Here k is in the reciprocal axes of the conventional cell."]}, "run_times": {"this_calculation": ["PBEsol single point, 2 runs (6 atoms): 3 s (72 k-points, spin-polarised) and 3 s (300 k-points) on 4 vCPUs (AMD EPYC).", "PBEsol relaxation (6 atoms, 72 k-points, 7 steps): 4 s on 4 vCPUs (AMD EPYC).", "PBEsol single point with band energies, 3 runs (6 atoms, 72 k-points): from 3 s (bands at 25 k-points) to 6 s (bands at 111 k-points) on 4 vCPUs (AMD EPYC), summing to 12 s.", "Together these used 88 vCPU-seconds."]}}